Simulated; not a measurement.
{"formula": "CuNi2(PO4)2", "space_group": "P2_1/c", "property": "phonon spectrum", "method": {"name": "harmonic phonons by finite displacements in r²SCAN+U", "program": "The DFT code for the forces and phonopy 4.13 for the interpolation, with our own scripts for the force constants and sums", "known_error": "In our tests of r²SCAN on magnetic insulators, mostly with a U, the highest optical frequency at Γ, without any longitudinal shift, was typically 1% from the measured one and at worst 35% (17 crystals), and the entropy, which lacks the spins' part, up to 22% too low (4)."}, "notes": ["The force constants are from frozen waves at 8 distinct wavevectors, on a superlattice that is at least 9 Å across.", "The LO–TO splitting is from Born charges and ε∞ found by perturbation theory with PBEsol+U, on the crystal as relaxed in PBEsol+U, with a U of 7 eV on Cu and 6.2 eV on Ni, so the longitudinal modes and the highest frequency are less sure than the rest.", "On a superlattice under 10 Å across the displacements may be off by 5% or more, since it has few of the long waves on which they rest.", "The sums over the modes are given whether or not the crystal survives to each temperature, and leave out anharmonicity, thermal expansion and the spins' part.", "The forces are those of its calculated ferrimagnetic order at 0 K.", "An instability between the calculated wavevectors could be missed, as could a weak one to a uniform strain.", "The Debye temperature is that of a Debye spectrum with the same mean frequency, and can lie far from the usual one, which rests on the sound waves.", "The dispersion's lines are in the reciprocal axes of the conventional cell, and run from Γ up to the wave that doubles the primitive cell. A point with * is interpolated, which is least sure for the lowest branches, and can make a real mode imaginary. At ζ = 0 the longitudinal modes have their shift for that direction. On a superlattice under 10 Å across, a low mode with * can be off by half or more, as one was in our test of HfVGe.", "Wavevectors q are in the reciprocal axes of the conventional cell.", "The remaining notes are on the crystal's structure and ground state.", "r²SCAN+U can choose the wrong magnetic order, or give one to a crystal that really has none."], "caution": "The crystal's structure or ground state is in some doubt; see the notes after the results.", "values": {"has_imaginary_modes": false, "highest_frequency_cm-1": 1162, "optical_frequencies_at_gamma_cm-1": [91, 112, 112, 115, 123, 142, 144, 162, 165, 165, 175, 177, 193, 194, 207, 220, 221, 228, 234, 247, 249, 258, 264, 265, 269, 274, 287, 290, 295, 298, 306, 342, 344, 347, 361, 399, 401, 401, 416, 418, 422, 426, 442, 486, 518, 525, 542, 546, 551, 559, 568, 586, 598, 598, 619, 623, 631, 634, 648, 938, 941, 941, 943, 963, 965, 975, 979, 980, 988, 1018, 1037, 1072, 1081, 1086, 1162], "frequencies_at_zone_boundary_cm-1": {"q = (0, 1/2, 0)": [55, 55, 69, 69, 101, 101, 126, 126, 138, 138, 149, 149, 176, 176, 193, 193, 206, 206, 211, 211, 228, 228, 245, 245, 261, 261, 267, 267, 284, 284, 296, 296, 309, 309, 347, 347, 355, 355, 404, 404, 409, 409, 419, 419, 437, 437, 499, 499, 536, 536, 550, 550, 567, 567, 590, 590, 614, 614, 632, 632, 649, 649, 939, 939, 943, 943, 965, 965, 976, 976, 985, 985, 1028, 1028, 1077, 1077, 1158, 1158], "q = (1/2, 0, 0)": [70, 84, 115, 129, 130, 137, 153, 158, 159, 160, 172, 172, 175, 176, 187, 188, 198, 204, 204, 207, 212, 226, 228, 246, 248, 249, 254, 273, 282, 286, 291, 302, 304, 312, 321, 327, 353, 353, 367, 376, 390, 411, 424, 430, 446, 468, 524, 524, 531, 534, 543, 553, 558, 568, 602, 604, 609, 617, 626, 628, 638, 649, 933, 942, 944, 945, 974, 981, 997, 1001, 1004, 1006, 1045, 1057, 1086, 1091, 1096, 1115], "q = (0, 0, 1/2)": [77, 77, 81, 81, 110, 110, 138, 138, 156, 156, 172, 172, 179, 179, 191, 191, 213, 213, 225, 225, 236, 236, 248, 248, 261, 261, 267, 267, 278, 278, 289, 289, 292, 292, 339, 339, 344, 344, 396, 396, 408, 408, 424, 424, 438, 438, 515, 515, 525, 525, 554, 554, 558, 558, 595, 595, 621, 621, 630, 630, 640, 640, 936, 936, 944, 944, 970, 970, 974, 974, 1004, 1004, 1058, 1058, 1080, 1080, 1129, 1129], "q = (0, 1/2, 1/2)": [82, 82, 96, 96, 120, 120, 123, 123, 139, 139, 182, 182, 186, 186, 199, 199, 215, 215, 222, 222, 225, 225, 234, 234, 253, 253, 264, 264, 280, 280, 294, 294, 302, 302, 343, 343, 344, 344, 400, 400, 404, 404, 423, 423, 440, 440, 515, 515, 524, 524, 556, 556, 557, 557, 599, 599, 612, 612, 638, 638, 639, 639, 935, 935, 945, 945, 971, 971, 972, 972, 1011, 1011, 1026, 1026, 1103, 1103, 1125, 1125], "q = (1/2, 1/2, 0)": [83, 83, 112, 112, 136, 136, 149, 149, 159, 159, 174, 174, 180, 180, 190, 190, 197, 197, 211, 211, 218, 218, 226, 226, 259, 259, 273, 273, 279, 279, 291, 291, 304, 304, 327, 327, 357, 357, 366, 366, 402, 402, 423, 423, 460, 460, 523, 523, 539, 539, 541, 541, 566, 566, 605, 605, 609, 609, 630, 630, 642, 642, 936, 936, 945, 945, 978, 978, 991, 991, 1028, 1028, 1031, 1031, 1092, 1092, 1105, 1105], "q = (1/2, 0, 1/2)": [87, 87, 102, 102, 109, 109, 139, 139, 148, 148, 162, 162, 179, 179, 186, 186, 194, 194, 210, 210, 220, 220, 231, 231, 247, 247, 275, 275, 278, 278, 298, 298, 312, 312, 341, 341, 363, 363, 366, 366, 399, 399, 423, 423, 451, 451, 520, 520, 538, 538, 550, 550, 563, 563, 603, 603, 612, 612, 628, 628, 641, 641, 939, 939, 943, 943, 980, 980, 983, 983, 1019, 1019, 1038, 1038, 1089, 1089, 1108, 1108], "q = (1/2, 1/2, 1/2)": [91, 91, 97, 97, 114, 114, 130, 130, 145, 145, 160, 160, 179, 179, 184, 184, 198, 198, 214, 214, 221, 221, 232, 232, 267, 267, 268, 268, 275, 275, 293, 293, 306, 306, 344, 344, 361, 361, 365, 365, 402, 402, 420, 420, 451, 451, 525, 525, 536, 536, 549, 549, 562, 562, 604, 604, 611, 611, 630, 630, 639, 639, 940, 940, 942, 942, 981, 981, 983, 983, 1024, 1024, 1030, 1030, 1094, 1094, 1105, 1105]}, "dispersion_cm-1": {"(ζ, 0, 0)": {"ζ = 0": [0, 0, 0, 91, 112, 113, 115, 123, 142, 144, 162, 165, 165, 175, 177, 193, 194, 207, 220, 221, 228, 247, 249, 249, 258, 264, 269, 274, 277, 287, 290, 296, 298, 306, 342, 344, 347, 377, 399, 401, 402, 416, 418, 425, 426, 442, 486, 518, 526, 542, 546, 555, 559, 568, 586, 598, 619, 620, 623, 631, 634, 653, 938, 941, 942, 943, 963, 965, 975, 979, 988, 1018, 1037, 1056, 1072, 1086, 1096, 1162], "ζ = 1/4*": [79, 79, 90, 100, 127, 131, 132, 139, 152, 153, 155, 164, 167, 175, 182, 187, 196, 202, 212, 219, 225, 233, 237, 244, 260, 261, 268, 271, 274, 278, 291, 297, 302, 303, 335, 342, 346, 361, 378, 388, 397, 409, 425, 427, 444, 448, 509, 523, 531, 537, 542, 551, 556, 570, 596, 602, 615, 616, 623, 635, 641, 643, 935, 939, 945, 945, 970, 980, 982, 984, 1003, 1016, 1042, 1053, 1083, 1085, 1097, 1135], "ζ = 1/2": [70, 84, 115, 129, 130, 137, 153, 158, 159, 160, 172, 172, 175, 176, 187, 188, 198, 204, 204, 207, 212, 226, 228, 246, 248, 249, 254, 273, 282, 286, 291, 302, 304, 312, 321, 327, 353, 353, 367, 376, 390, 411, 424, 430, 446, 468, 524, 524, 531, 534, 543, 553, 558, 568, 602, 604, 609, 617, 626, 628, 638, 649, 933, 942, 944, 945, 974, 981, 997, 1001, 1004, 1006, 1045, 1057, 1086, 1091, 1096, 1115]}, "(0, ζ, 0)": {"ζ = 0": [0, 0, 0, 92, 112, 112, 115, 123, 142, 143, 163, 165, 165, 175, 177, 193, 194, 207, 220, 226, 228, 234, 248, 249, 258, 264, 265, 269, 287, 288, 290, 295, 298, 307, 344, 347, 351, 361, 399, 401, 409, 416, 422, 422, 426, 442, 486, 518, 525, 542, 548, 551, 567, 568, 586, 598, 598, 623, 631, 634, 648, 649, 938, 941, 941, 944, 963, 965, 975, 980, 980, 991, 1018, 1037, 1072, 1081, 1152, 1162], "ζ = 1/4*": [28, 36, 57, 79, 98, 112, 119, 129, 138, 145, 154, 163, 170, 175, 179, 197, 199, 204, 218, 220, 225, 232, 242, 257, 258, 259, 265, 267, 285, 287, 292, 296, 304, 308, 345, 348, 352, 359, 400, 404, 408, 414, 420, 421, 431, 441, 490, 510, 530, 540, 549, 550, 567, 568, 587, 593, 606, 620, 631, 634, 648, 649, 939, 940, 942, 944, 964, 965, 975, 978, 982, 989, 1021, 1035, 1073, 1080, 1154, 1161], "ζ = 1/2": [55, 55, 69, 69, 101, 101, 126, 126, 138, 138, 149, 149, 176, 176, 193, 193, 206, 206, 211, 211, 228, 228, 245, 245, 261, 261, 267, 267, 284, 284, 296, 296, 309, 309, 347, 347, 355, 355, 404, 404, 409, 409, 419, 419, 437, 437, 499, 499, 536, 536, 550, 550, 567, 567, 590, 590, 614, 614, 632, 632, 649, 649, 939, 939, 943, 943, 965, 965, 976, 976, 985, 985, 1028, 1028, 1077, 1077, 1158, 1158]}, "(0, 0, ζ)": {"ζ = 0": [0, 0, 0, 91, 112, 115, 118, 123, 142, 144, 162, 165, 165, 175, 177, 193, 194, 207, 220, 221, 228, 245, 247, 249, 258, 264, 267, 269, 274, 287, 290, 298, 306, 329, 342, 344, 347, 369, 399, 401, 402, 416, 418, 423, 426, 442, 486, 518, 528, 542, 546, 553, 559, 568, 586, 598, 614, 619, 623, 631, 634, 650, 938, 941, 941, 943, 965, 973, 975, 979, 988, 1018, 1037, 1069, 1072, 1086, 1090, 1162], "ζ = 1/4*": [40, 41, 86, 102, 108, 110, 123, 136, 143, 144, 164, 166, 172, 187, 191, 195, 199, 202, 207, 231, 235, 238, 243, 250, 259, 264, 267, 270, 273, 285, 287, 294, 299, 319, 337, 344, 346, 358, 392, 402, 405, 411, 423, 423, 430, 442, 497, 519, 525, 539, 548, 553, 557, 565, 589, 599, 618, 620, 626, 634, 634, 646, 937, 937, 943, 945, 967, 973, 973, 977, 994, 1013, 1045, 1065, 1075, 1084, 1103, 1152], "ζ = 1/2": [77, 77, 81, 81, 110, 110, 138, 138, 156, 156, 172, 172, 179, 179, 191, 191, 213, 213, 225, 225, 236, 236, 248, 248, 261, 261, 267, 267, 278, 278, 289, 289, 292, 292, 339, 339, 344, 344, 396, 396, 408, 408, 424, 424, 438, 438, 515, 515, 525, 525, 554, 554, 558, 558, 595, 595, 621, 621, 630, 630, 640, 640, 936, 936, 944, 944, 970, 970, 974, 974, 1004, 1004, 1058, 1058, 1080, 1080, 1129, 1129]}}, "density_of_states": {"bin_width_cm-1": 100, "percent_of_modes": [4, 18, 20, 10, 8, 12, 9, 0, 0, 11, 7, 2]}, "mean_frequency_cm-1": 474, "mean_frequency_by_element_cm-1": {"Cu": 201, "Ni": 214, "P": 639, "O": 531}, "debye_temperature_of_the_mean_frequency_K": 909, "widest_gap_cm-1": 273, "branch_groups": [{"branches": 46, "range_cm-1": [0, 468], "kinetic_energy_percent": {"O": 52, "Ni": 25, "Cu": 13, "P": 10}}, {"branches": 8, "range_cm-1": [486, 570], "kinetic_energy_percent": {"O": 82, "P": 15}}, {"branches": 8, "range_cm-1": [586, 660], "kinetic_energy_percent": {"O": 82, "P": 15}}, {"branches": 4, "range_cm-1": [933, 946], "kinetic_energy_percent": {"O": 96}}, {"branches": 12, "range_cm-1": [963, 1162], "kinetic_energy_percent": {"O": 60, "P": 40}}], "zero_point_energy_meV_per_atom": 88.1, "vibrational_free_energy_meV_per_atom": {"50 K": 88, "100 K": 87, "200 K": 80, "298 K": 67, "600 K": -6, "1000 K": -155}, "vibrational_entropy_J_per_K_mol_atoms": {"50 K": 0.8, "100 K": 3.5, "200 K": 10.1, "298 K": 16.0, "600 K": 29.6, "1000 K": 41.2}, "isochoric_heat_capacity_J_per_K_mol_atoms": {"50 K": 2.0, "100 K": 6.4, "200 K": 12.8, "298 K": 16.6, "600 K": 21.8, "1000 K": 23.7}, "isochoric_specific_heat_at_298_K_J_per_g_K": 0.581, "mean_on_site_force_constant_N_per_m": {"Cu": 202, "Ni": 195, "P": 982, "O": 349}, "rms_displacement_along_one_axis_at_298_K_Å": {"Cu": 0.082, "Ni": 0.075, "P": 0.063, "O": 0.082}, "rms_displacement_along_one_axis_at_0_K_Å": {"Cu": 0.042, "Ni": 0.041, "P": 0.038, "O": 0.054}, "rms_displacement_by_axis_at_298_K_Å": {"Cu": {"a": 0.068, "b": 0.076, "c": 0.096}, "Ni": {"a": 0.085, "b": 0.067, "c": 0.076}, "P": {"a": 0.064, "b": 0.062, "c": 0.063}, "O": {"a": 0.084, "b": 0.077, "c": 0.084}}}, "structure": {"cell": {"a": 4.67, "b": 9.453, "c": 7.89, "beta": 125.63}, "sites": [["Cu", "2a", 0, 0, 0], ["Ni", "4e", 0.1763, 0.1247, 0.649], ["P", "4e", 0.3414, 0.6776, 0.3503], ["O", "4e", 0.0826, 0.584, 0.1598], ["O", "4e", 0.2195, 0.6699, 0.8258], ["O", "4e", 0.2963, 0.1748, 0.1163], ["O", "4e", 0.3874, 0.6121, 0.5458]], "relaxed_in": "r²SCAN+U (U = 2.4 eV on Ni)", "starting_structure": "a calculated one from the Materials Project"}, "ground_state": {"method": "r²SCAN+U", "program": "dft", "energy_above_hull_meV_per_atom": 0, "magnetic_order": "ferrimagnetic"}, "notes_on_the_results": {"notes": ["The optical frequencies at Γ are without the shift of the longitudinal modes, which takes none above the highest.", "The zone's boundary is listed only where a wave doubles the cell. The softest mode there has 33% of its kinetic energy on Ni, 31% on O, 21% on Cu and 15% on P.", "The remaining notes are on the crystal's structure and ground state.", "The crystal has moments on Cu, which has no U, and in our tests on such compounds the gap in r²SCAN+U was typically a third of HSE06's."]}, "run_times": {"this_property": ["r²SCAN+U single point, 186 runs (spin-polarised): from 34 s (26 atoms, 96 k-points) to 3.1 min (52 atoms, 48 k-points) on 16 vCPUs, summing to 5.7 h.", "PBEsol+U single point, 2 runs (26 atoms, 36 k-points, spin-polarised): 22 to 38 s each on 4 vCPUs (AMD EPYC).", "PBEsol+U single point (26 atoms, 128 k-points, spin-polarised): 22 s on 16 vCPUs (AMD EPYC).", "PBEsol+U search for the lowest filling of the orbitals (26 atoms, 12 k-points, spin-polarised, light settings): 52 s on 4 vCPUs (AMD EPYC).", "PBEsol+U relaxation (26 atoms, 36 k-points, spin-polarised, 5 steps): 14 s on 16 vCPUs (AMD EPYC).", "PBEsol+U single point with band energies, 3 runs (26 atoms, 128 k-points, spin-polarised): from 24 s (bands at 44 k-points) to 43 s (bands at 102 k-points) on 16 vCPUs (AMD EPYC), summing to 1.7 min.", "PBEsol+U DFPT permittivity and Born charges with their ground state (26 atoms, 48 k-points, 192-point k-mesh for the field's response in a reduced basis, spin-polarised): 6.4 min on 16 vCPUs (AMD EPYC).", "phonopy, phonon spectrum and thermal properties from given force constants (26 atoms): 7 s on 4 vCPUs (AMD EPYC).", "phonopy, phonon density of states from given force constants (26 atoms): 3 s on 4 vCPUs (AMD EPYC).", "phonopy, phonon dispersion from given force constants (26 atoms): 2 s on 4 vCPUs (AMD EPYC).", "Together these used 94 vCPU-hours."]}}